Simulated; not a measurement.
{"formula": "Ba5Sb4", "space_group": "Cmce", "property": "point defect", "of": {"defect": "Sn on Sb's site", "site": ["Sb", "8f", 0, 0.1129, 0.6127]}, "method": {"name": "HSE06 supercell at one k-point, with the atoms held where r²SCAN+rVV10 left them after a search in PBEsol, and corrected for its size", "program": "VASP 6.6.1, with our DFT code for the band gap and the permittivities, and pydefect 0.10.1 for the correction", "known_error": "Only two deep acceptors' levels were checked, which were 0.06 and 0.13 eV deeper than measured; it binds localised holes less deeply than our study in r²SCAN, by up to 2 eV in the widest gaps."}, "notes": ["Only the nearest neighbours are listed, so longer bonds may be left out."], "caution": "Some of these results are doubtful; see the notes after them.", "values": {"host_band_gap_eV": 0.73, "stable_charges": [0, -1], "further_charges_may_be_stable": true, "transition_levels": [{"charges": "0/-1", "above_valence_band_eV": 0.11, "below_conduction_band_eV": 0.62}]}, "structure": {"cell": {"a": 17.788, "b": 9.055, "c": 9.102}, "sites": [["Ba", "4a", 0, 0, 0], ["Ba", "16g", 0.1462, 0.1697, 0.3342], ["Sb", "8d", 0.1987, 0, 0], ["Sb", "8f", 0, 0.1129, 0.6127]], "relaxed_in": "r²SCAN+rVV10", "starting_structure": "a measured one from the Crystallography Open Database"}, "ground_state": {"method": "r²SCAN+rVV10", "program": "our DFT code", "energy_above_hull_meV_per_atom": 0, "magnetic_order": "none"}, "notes_on_the_results": {"notes": ["Charges from +1 to −1 were calculated, in a supercell of 54 atoms whose images lie 12.8 Å apart. There, at one mean-value k-point, away from Γ, VASP relaxed nine defect structures with PBEsol, and then, with r²SCAN+rVV10, the best at each charge that the defect held. A relaxation stops, often at its first step in the second functional, once it is predicted to gain under 4 meV more in the first or 8 meV in the second, and that gain is counted. One that runs out of steps may have up to 50 meV left. The size correction (after Kumagai and Oba) uses a static permittivity of 18 to 20 by axis. Of two sites it is on the one that is lowest at a charge of −1, by 0.87 eV in PBEsol. Its other charges were started only there, and on another site its levels may differ.", "VASP then ran HSE06 on two of the defect's structures and on the perfect cell, with the atoms held. Those are the states that were stable in r²SCAN or might become so, and the hybrid hasn't tested any other charge. The valence-band top is the perfect cell's highest level, moved by r²SCAN's step from its k-point to the true top, and the gap of 0.7 eV is HSE06's by our DFT code. These values leave out spin–orbit coupling, which narrows the ground state's gap by 0.02 eV.", "As the Fermi level rises through the gap, the defect's charge goes from 0 to −1. (0/−1) lies 0.11 eV above the valence-band top and 0.62 eV below the conduction-band bottom. No positive state was found to be stable in the gap (but no starting structure put a second hole into the first one's distortion).", "Counting from the valence-band top, the study from r²SCAN+rVV10's energies, in the same gap, has (0/−1) at 0.10 eV. That study's energy at a charge of 0 isn't plain r²SCAN's, whose self-interaction tends to spread a carrier. The trapped hole's energy is taken from its orbital, as calculated in the same structure without that carrier.", "At a charge of −1, it has 1 Sb at 2.95 Å, where Sb had 1 Sb at 2.90 Å. At a charge of 0, with one unpaired electron and 57% of the atoms' spin on one Sn, it has 1 Sb at 2.89 Å, where Sb had 1 Sb at 2.90 Å.", "The remaining notes are on the crystal's structure and ground state.", "In r²SCAN+rVV10, a gap as narrow as this crystal's is often half the real one, or less."]}, "run_times": {"this_property": ["Our DFT code, r²SCAN single point, 2 runs (18 atoms): 23 s (3×3×3 k-mesh) and 34 s (72 k-points) on 4 vCPUs (Intel Xeon).", "Our DFT code, r²SCAN single point with band energies, 2 runs (18 atoms, 36 k-points): 17 s (bands at 52 k-points) and 17 s (bands at 46 k-points) on 16 vCPUs (AMD EPYC).", "Our DFT code, r²SCAN single point with band energies, 2 runs (18 atoms, 36 k-points): 26 s (bands at 7 k-points) and 2.1 min (bands at 33 k-points) on 4 vCPUs (Intel Xeon).", "Our DFT code, HSE06 single point with band energies (18 atoms, 3×3×3 k-mesh, bands at 5 k-points): 6.2 min on 32 vCPUs (AMD EPYC).", "Our DFT code, r²SCAN single point with band energies (18 atoms, 36 k-points, bands at 4 k-points): 33 s on 4 vCPUs (AMD EPYC).", "Our DFT code, r²SCAN DFPT Γ-point phonons, permittivity and Born charges with their ground state (18 atoms, 36 k-points, further k-points of its own for the field's response): 2.6 min on 16 vCPUs (AMD EPYC).", "pydefect, finite-size charge corrections, 17 runs: 2 to 4 s each on 4 vCPUs (AMD EPYC), summing to 39 s.", "Its runs, timed or not, include those on the perfect crystal, and the semilocal search for the defect's structures."]}}